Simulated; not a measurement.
{"formula": "Ti6Co7", "space_group": "R-3m", "property": "Bader charges", "method": {"name": "r²SCAN, with Bader's analysis of the density", "program": "our DFT code", "known_error": "In our tests on over 100 crystals, our DFT code's and VASP's mean charges of an element differed by 0.01 e in the median, and by about 0.3 e at most, in perchlorates, where our DFT code's match a calculation with all the electrons."}, "notes": ["Sites are numbered by element in the order of the structure's list, and are given only where an element's atoms differ by 0.05 e or more.", "A Bader charge is not an oxidation state: in a salt it's usually smaller, and in an alloy it also counts how the atoms share the space.", "Our own script averages the atoms' charges, and gives any maximum of the density on a bond between two like atoms of a non-metal or metalloid to those atoms.", "Electrons between the atoms, as in an electride, count as an atom's unless the density has a maximum there.", "The remaining notes are on the crystal's structure and ground state.", "r²SCAN puts the magnetic metals Cr, Fe and Co too low in energy beside many of their compounds, so one that has been made can seem unstable, most of all where that element is among its competing phases.", "r²SCAN can give a metal moments that are too large, or that the real one lacks, and can choose the wrong order."], "structure": {"cell": {"a": 4.757, "c": 26.06}, "sites": [["Ti", "6c", 0, 0, 0.1665], ["Ti", "6c", 0, 0, 0.3464], ["Ti", "6c", 0, 0, 0.4504], ["Co", "3a", 0, 0, 0], ["Co", "18h", 0.1679, 0.8321, 0.9247]], "relaxed_in": "r²SCAN", "starting_structure": "a calculated one from the Open Quantum Materials Database"}, "values": {"mean_charges_e": {"Ti": 0.99, "Co": -0.85}, "charges_of_unlike_sites_e": {"Ti1": 0.89, "Ti2": 1.28, "Ti3": 0.8, "Co1": -0.74, "Co2": -0.86}, "mean_basin_volumes_Å3": {"Ti": 11.7, "Co": 14.3}}, "ground_state": {"method": "r²SCAN", "program": "our DFT code", "energy_above_hull_meV_per_atom": 152, "magnetic_order": "ferrimagnetic"}, "run_times": {"this_property": ["Our DFT code, r²SCAN single point with Bader charges (13 atoms, 578 k-points, spin-polarised): 54 s on 16 vCPUs (AMD EPYC)."]}}